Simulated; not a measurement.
{"formula": "Ag6SeSF2", "space_group": "P1", "property": "effective masses", "method": {"name": "r²SCAN without spin–orbit coupling or phonons, as the bare bands' conductivity masses, averaged over each edge's carriers at 300 K", "program": "The DFT code and BoltzTraP2 26.3.1"}, "notes": ["A carrier's mass is the harmonic mean over directions.", "The distance to the next band is the least at one k-point, among the states within 0.1 eV of the edge.", "Coordinates of k are in the reciprocal axes of the conventional cell.", "The remaining notes are on the crystal's structure and ground state.", "r²SCAN puts Cu's and Ag's filled d levels too high, so such a compound's gap is typically 0.6 to 1.1 eV too narrow, and can close."], "caution": "Some of these results are doubtful; see the notes after them.", "structure": {"cell": {"a": 6.123, "b": 6.396, "c": 6.385, "alpha": 61.15, "beta": 64.39, "gamma": 62.47}, "sites": [["Ag", "1a", 0, 0, 0], ["Ag", "1a", 0.0258, 0.6277, 0.8346], ["Ag", "1a", 0.0957, 0.4034, 0.5078], ["Ag", "1a", 0.3201, 0.8047, 0.3064], ["Ag", "1a", 0.5473, 0.837, 0.6215], ["Ag", "1a", 0.6477, 0.2969, 0.3427], ["Se", "1a", 0.3668, 0.1815, 0.8189], ["S", "1a", 0.7907, 0.6831, 0.2613], ["F", "1a", 0.6752, 0.4451, 0.9342], ["F", "1a", 1.0003, 0.0489, 0.5359]], "relaxed_in": "r²SCAN", "starting_structure": "a calculated one from the Alexandria database"}, "values": {"electron_mass_mₑ": 0.42, "electron_masses_by_direction_mₑ": {"at 9° from [1−11]": 0.29, "at 19° from [11−1]": 0.42, "at 17° from [1−1−1]": 0.77}, "electron_density_of_states_mass_mₑ": 0.44, "effective_density_of_conduction_states_at_300_K_per_cm3": 7.2e+18, "conduction_bottom_at": "Γ", "distance_to_the_next_conduction_band_eV": 1.72, "hole_mass_mₑ": 0.86, "hole_masses_by_direction_mₑ": {"at 21° from [11−1]": 0.44, "at 23° from [101]": 1.0, "at 4° from [1−1−1]": 4.4}, "hole_density_of_states_mass_mₑ": 1.8, "effective_density_of_valence_states_at_300_K_per_cm3": 6.1e+19, "valence_top_at": "near k = (0.49, −0.21, 0.29)", "distance_to_the_next_valence_band_eV": 0.5}, "ground_state": {"method": "r²SCAN", "program": "dft", "energy_above_hull_meV_per_atom": 17, "magnetic_order": "none"}, "notes_on_the_results": {"notes": ["The gap of these bands, 0.73 eV, is well under HSE06's with spin–orbit coupling, 1.27, so a light band's mass is probably too light."], "on_the_method": {"known_error": "These bands' gap is far from HSE06's, which our tests don't cover, and a light band's mass can then be off by a factor of two or more."}}, "run_times": {"this_property": ["r²SCAN single point with band energies, 5 runs (10 atoms, 5×5×5 k-mesh): from 19 s (bands at 148 k-points) to 34 s (bands at 320 k-points) on 16 vCPUs (AMD EPYC), summing to 2.0 min.", "r²SCAN single point with band energies (10 atoms, 5×5×5 k-mesh, bands at 1 k-point): 30 s on 4 vCPUs (AMD EPYC).", "BoltzTraP2, band interpolation and Boltzmann transport (10 atoms, 2 bands, 649 irreducible k-points): 10 s on 4 vCPUs (AMD EPYC).", "Together these used 35 vCPU-minutes."]}}